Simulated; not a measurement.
{"formula": "Fr3Ca2I2Cl5", "space_group": "I4/mmm", "property": "electric field gradients and quadrupole couplings", "method": {"name": "r²SCAN+rVV10", "program": "dft", "known_error": "In our tests on 74 crystals, 83 quadrupole couplings of various elements lay typically 10% from the measured ones, and within 25% four times in five, though small ones can be far off."}, "notes": ["The gradients are for atoms at rest. Vzz is the tensor's principal value of largest size. A coupling is the size of eQVzz/h, for the isotope's tabulated quadrupole moment Q (Stone, IAEA, INDC(NDS)-0833, 2021). A site's number counts its element's sites in the structure's order.", "Spin–orbit coupling is left out, which can move the gradients at and beside I. In our tests it moved some heavy elements' by next to nothing, and Bi's in Bi₂Se₃ by over half.", "We haven't compared a gradient at Fr1 and Fr2 with measurement, so the known error doesn't cover it.", "The remaining notes are on the crystal's structure and ground state.", "Nearly all the compounds of Fr from which the hull is built are copies of like elements' compounds, so a missing competing phase is likelier than usual.", "The gap of a halide in r²SCAN+rVV10 is typically 25 to 35% too narrow, by our tests.", "With spin–orbit coupling a gap in r²SCAN+rVV10 is usually too narrow, so it needn't be nearer the real one than the gap without."], "structure": {"cell": {"a": 5.446, "c": 29.773}, "sites": [["Fr", "2a", 0, 0, 0], ["Fr", "4e", 0, 0, 0.1736], ["Ca", "4e", 0, 0, 0.4095], ["I", "4e", 0, 0, 0.3046], ["Cl", "2b", 0, 0, 0.5], ["Cl", "8g", 0, 0.5, 0.0883]], "relaxed_in": "r²SCAN+rVV10", "starting_structure": "a guess, made by putting other elements into another crystal's structure, with its cell estimated from like compounds, by learned potentials and a fit to DFT's volumes"}, "values": {"sites": {"Fr1": {"Vzz_1e21_V_per_m2": 0.86, "asymmetry": 0.0}, "Fr2": {"Vzz_1e21_V_per_m2": 3.21, "asymmetry": 0.0}, "Ca": {"Vzz_1e21_V_per_m2": 0.131, "asymmetry": 0.0, "isotope": "43Ca", "quadrupole_coupling_size_MHz": 0.129, "highest_NQR_line_MHz": 0.028}, "I": {"Vzz_1e21_V_per_m2": 7.95, "asymmetry": 0.0, "isotope": "127I", "quadrupole_coupling_size_MHz": 132, "highest_NQR_line_MHz": 39.7}, "Cl1": {"Vzz_1e21_V_per_m2": 3.82, "asymmetry": 0.0, "Vzz_axis": "along c (towards a neighbouring Ca)", "isotope": "35Cl", "quadrupole_coupling_size_MHz": 7.54, "highest_NQR_line_MHz": 3.77}, "Cl2": {"Vzz_1e21_V_per_m2": 3.93, "asymmetry": 0.13, "Vzz_axis": "at right angles to c (towards a neighbouring Ca)", "isotope": "35Cl", "quadrupole_coupling_size_MHz": 7.75, "highest_NQR_line_MHz": 3.89}}}, "ground_state": {"method": "r²SCAN+rVV10", "program": "dft", "energy_above_hull_meV_per_atom": 0, "magnetic_order": "none"}, "notes_on_the_results": {"notes": ["By Löwdin's projections, Cl1's p orbital along the axis of Vzz holds 1.81 electrons, and the two across it 1.91 each on average; Cl2's p orbital along the axis of Vzz holds 1.82 electrons, and the two across it 1.91 each on average. These counts move charge from anions to cations, so they compare only between sites with like neighbours, and to about 0.03 electron. In our tests an imbalance of under 0.2 electron followed the gradient poorly."]}, "run_times": {"this_property": ["r²SCAN+rVV10 single point with electric field gradients (12 atoms, 100 k-points): 56 s on 4 vCPUs (Intel Xeon).", "r²SCAN+rVV10 single point (12 atoms, 100 k-points): 60 s on 4 vCPUs (Intel Xeon).", "Together these used 7.7 vCPU-minutes."]}}